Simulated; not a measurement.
{"formula": "CoNi2Rh", "space_group": "I-4m2", "property": "plasma frequency and Fermi velocity", "method": {"name": "r²SCAN", "program": "The DFT code and BoltzTraP2 26.3.1", "known_error": "In our tests on 28 metals, its plasma frequencies missed the measured ones by 13% in the median and were mostly too high, most of all in the magnets Fe and FeSn, at 1.7 and 2.6 times the measured."}, "notes": ["BoltzTraP2 interpolated the bands from 905 irreducible k-points. The sums over the Fermi surface are at 300 K, without spin–orbit coupling. The plasma frequency is Drude's, unscreened. All electrons are taken to have one mean free path λ, which isn't calculated. Correlations that make electrons heavier are left out.", "These are the figures of the magnetic order that is given, and can change much with that order.", "The remaining notes are on the crystal's structure and ground state.", "r²SCAN can give a metal moments that are too large, or that the real one lacks, and can choose the wrong order."], "caution": "The crystal's structure or ground state is in some doubt; see the notes after the results.", "values": {"plasma_frequency_eV": 5.91, "rms_fermi_velocity_1e5_m_per_s": 4.31, "resistivity_times_mean_free_path_1e-16_ohm_m2": 7.44, "lowest_plasma_frequency_eV": 5.83, "highest_plasma_frequency_eV": 6.05, "resistivity_times_mean_free_path_along_best_axis_1e-16_ohm_m2": 6.89, "resistivity_times_mean_free_path_along_worst_axis_1e-16_ohm_m2": 7.74, "spin_polarisation_of_current_percent": 32}, "structure": {"cell": {"a": 3.655, "c": 6.972}, "sites": [["Co", "2a", 0, 0, 0], ["Ni", "2b", 0, 0, 0.5], ["Ni", "2c", 0, 0.5, 0.25], ["Rh", "2d", 0, 0.5, 0.75]], "relaxed_in": "r²SCAN", "starting_structure": "a calculated one from the Alexandria database"}, "ground_state": {"method": "r²SCAN", "program": "dft", "energy_above_hull_meV_per_atom": 0, "magnetic_order": "ferromagnetic"}, "notes_on_the_results": {"notes": ["The plasma frequency is 5.83 eV in the ab plane and 6.05 along c, with a root mean square of 5.91.", "The resistivity times λ is 7.74 × 10⁻¹⁶ Ω m² in the ab plane and 6.89 along c, with a harmonic mean of 7.44.", "The mean plasma frequency is 4.79 eV for the majority spin and 3.46 eV for the minority spin, which add in squares. In these sums the two spins have 0.15 and 0.69 states per eV and atom, with root-mean-square velocities of 8.17 and 2.79 × 10⁵ m/s. With one relaxation time, the current's spin polarisation is 32%, in favour of the majority spin.", "The remaining notes are on the crystal's structure and ground state.", "The ground state leaves out spin–orbit coupling, which is strong on Rh, and can change or remove the moments, and with them the order and any gap."]}, "run_times": {"this_property": ["r²SCAN single point with band energies (4 atoms, 4,500 k-points, bands at 153 k-points, spin-polarised): 71 s on 4 vCPUs (Intel Xeon).", "r²SCAN single point with band energies, 5 runs (4 atoms, 4,500 k-points, spin-polarised): from 16 s (bands at 380 k-points) to 25 s (bands at 453 k-points) on 16 vCPUs (AMD EPYC), summing to 98 s.", "BoltzTraP2, band interpolation and Boltzmann transport, 3 runs (4 atoms, 11 bands): from 18 s (905 irreducible k-points) to 22 s (380 irreducible k-points) on 4 vCPUs (AMD EPYC), summing to 60 s.", "Together these used 35 vCPU-minutes."]}}